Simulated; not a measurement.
{"formula": "Na6MnSe4", "space_group": "P6_3mc", "property": "relaxed structure and formation energy", "method": {"name": "r²SCAN+rVV10", "program": "dft", "known_error": "On compounds with a large volume per atom in our tests, it missed measured formation enthalpies by 0.06 eV per atom and volumes by 1.7% on average. Its competing phases and elements may have used any of our builds. Put on one zero, their energies agreed within 0.13 meV per atom in nine of ten, but about one magnetic run in fifty ended in another state."}, "notes": ["A learned potential took the relaxation's first steps, and DFT finished it. No distortion of lower symmetry was looked for, except any that an order of spins or orbitals brings, so the crystal may be unstable against one.", "The hull is built from a list of measured and predicted phases of these elements, in the same method. Most of those were relaxed by a learned potential and then loosely by DFT, which in a few left the potential's cell as it was.", "In our tests the cohesive energies of 22 transition metals missed by 0.4 eV per atom on average, and a compound carries its elements' errors in proportion.", "A label such as Na1 counts that element's sites, in the structure's order.", "The formation energy is relative to bcc Na, antiferromagnetic δ-Mn (lower in r²SCAN+rVV10 than its usual form) and trigonal Se.", "Our list of phases has no other structure of this formula, so none was compared.", "Its gap is called direct or indirect in the zone of the magnetic cell, which is twice as large as the crystal's primitive cell and folds its bands.", "Without a U, the gap in r²SCAN+rVV10 of a compound with moments on an open d shell can be several times too narrow.", "r²SCAN+rVV10 can choose the wrong magnetic order, or give one to a crystal that really has none."], "values": {"formation_energy_eV_per_atom": -1.217, "energy_above_hull_meV_per_atom": 0, "cohesive_energy_eV_per_atom": 3.13, "band_gap_eV": 2.06, "gap_is_direct": true, "least_direct_gap_eV": 2.06, "density_g_per_cm3": 3.15, "volume_Å3_per_atom": 24.37, "magnetic_order": "antiferromagnetic", "kind_of_order_is_decided_in_this_method": true, "net_moment_μB_per_formula_unit": 0.0, "dimensions_of_bonding": 3, "is_polar": true, "nearest_neighbours_Å": {"Mn–Se": 2.52, "Na–Se": 2.82}, "neighbours": {"Na1": "4 Se (2 at 2.82, 1 at 2.91 and 1 at 3.03 Å) [NaSe₄, with angles of 87, 106, 108 and 132°]", "Na2": "6 Se at 2.91 to 3.58 Å, 2 Mn at 3.28 and 3.50 Å and 4 Na (2 at 3.32 and 2 at 3.58 Å) [NaSe₆ octahedron, uneven bonds, angles 73 to 100°]", "Mn": "4 Se (3 at 2.52 and 1 at 2.53 Å) [MnSe₄ tetrahedron]", "Se1": "1 Mn at 2.53 Å and 9 Na (3 at 2.91, 3 at 3.03 and 3 at 3.58 Å)", "Se2": "1 Mn at 2.52 Å and 7 Na at 2.82 to 3.29 Å"}, "lowest_mixture_of_other_formulas": [{"formula": "Na2Se", "space_group": "Fm-3m", "share_of_atoms": 0.545, "formation_energy_eV_per_atom": -1.253, "structure_is_from": "the Materials Project"}, {"formula": "Na2MnSe2", "space_group": "Ibam", "share_of_atoms": 0.455, "formation_energy_eV_per_atom": -1.172, "structure_is_by_analogy": true}], "energy_above_that_mixture_meV_per_atom": -1}, "measured": ["Measured at an unlisted temperature: a = 9.410 Å and c = 7.273 Å (Bronger and Balk-Hardtdegen, Zeitschrift für anorganische und allgemeine Chemie 574, 89, 1989; COD 1539887). The relaxed volume is 3.9% smaller. In the measured cell, the relaxed fractional coordinates put every atom within 0.03 Å of its measured place.", "Measured: volume 25.35 Å³/atom (diffraction)."], "structure": {"cell": {"a": 9.308, "c": 7.144}, "sites": [["Na", "6c", 0.1476, 0.8524, 0], ["Na", "6c", 0.4702, 0.5298, 0.3298], ["Mn", "2b", "1/3", "2/3", 0.7099], ["Se", "2b", "1/3", "2/3", 0.0635], ["Se", "6c", 0.1849, 0.8151, 0.6011]], "relaxed_in": "r²SCAN+rVV10", "before_relaxation": {"source": "a measured one from the Crystallography Open Database", "space_group": "P6_3mc", "cell": {"a": 9.41, "c": 7.273}, "sites": [["Na", "6c", 0.1461, 0.8539, 0], ["Na", "6c", 0.4689, 0.5311, 0.3281], ["Mn", "2b", "1/3", "2/3", 0.7084], ["Se", "2b", "1/3", "2/3", 0.0614], ["Se", "6c", 0.1848, 0.8152, 0.6002]]}}, "notes_on_the_results": {"notes": ["Through its 4 Se, Na1 shares faces with 2 Na, edges with 2 Na and 1 Mn, and corners with 16 Na (Na–Se–Na 94 to 153°) and 2 Mn. Through its 6 Se, Na2 shares faces with 4 Na and 1 Mn, edges with 6 Na and 1 Mn, and corners with 16 Na (Na–Se–Na 125 to 153°) and 1 Mn. Through its 4 Se, Mn shares faces with 3 Na, edges with 6 Na, and corners with 9 Na.", "The relaxed crystal is itself among the listed phases, one from the Materials Project, and the Materials Project or the COD lists a sample in its space group."]}, "run_times": {"relaxation_and_ground_state": ["r²SCAN+rVV10 single point, 2 runs (22 atoms, 36 k-points, spin-polarised): 42 s (light settings) and 52 s on 4 vCPUs (AMD EPYC).", "r²SCAN+rVV10 single point, 7 runs (spin-polarised): from 13 s (22 atoms, 36 k-points, light settings) to 71 s (44 atoms, 48 k-points) on 16 vCPUs (AMD EPYC), summing to 4.2 min.", "r²SCAN+rVV10 relaxation (22 atoms, 36 k-points, spin-polarised, 5 steps): 22 s on 16 vCPUs (AMD EPYC).", "r²SCAN+rVV10 single point with band energies, 2 runs (44 atoms, 48 k-points, spin-polarised): 2.4 min (bands at 11 k-points) and 3.3 min (bands at 50 k-points) on 16 vCPUs (AMD EPYC).", "Together these used 2.8 vCPU-hours."]}}